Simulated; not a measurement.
{"formula": "NaYPu2S4", "space_group": "P2/m", "property": "band gap", "method": {"name": "HSE06, without phonons or spin–orbit coupling", "program": "dft", "known_error": "In our tests HSE06 left no gap in two magnets that are measured to have one of about 1 eV or more."}, "notes": ["The calculation keeps the crystal's symmetry, so it could miss a gap that needs orbitals or charges to order, or atoms to pair.", "The remaining notes are on the crystal's structure and ground state.", "A partly filled 5f shell has several states in r²SCAN, and a calculation can end in one that is up to 0.1 eV per atom above the lowest, with another gap and another ranking of the magnetic orders. In our tests, r²SCAN's volumes for metals with moments on plutonium ran from 6% too small to 10% too large.", "The ground state's moments on plutonium are the spins alone, without the orbital moments that spin–orbit coupling brings. The real moments on plutonium, and their order, may be quite different, and in many such metals they vanish.", "DFT can miss strong correlation in the 5f bands of plutonium, so the real states at the Fermi level may be quite different.", "r²SCAN can give a metal moments that are too large, or that the real one lacks, and can choose the wrong order."], "caution": "The crystal's structure or ground state is in some doubt; see the notes after the results.", "structure": {"cell": {"a": 6.959, "b": 3.959, "c": 6.858, "beta": 108.88}, "sites": [["Na", "1a", 0, 0, 0], ["Y", "1f", 0, 0.5, 0.5], ["Pu", "1e", 0.5, 0.5, 0], ["Pu", "1g", 0.5, 0, 0.5], ["S", "2m", 0.2421, 0, 0.7434], ["S", "2n", 0.2473, 0.5, 0.2558]], "relaxed_in": "r²SCAN", "starting_structure": "a calculated one from the Alexandria database"}, "values": {"band_gap_eV": 0.0}, "ground_state": {"method": "r²SCAN", "program": "dft", "energy_above_hull_meV_per_atom": 46, "band_gap_eV": 0.0, "band_gap_with_spin_orbit_eV": 0.0, "magnetic_order": "antiferromagnetic"}, "notes_on_the_results": {"notes": ["The remaining notes are on the crystal's structure and ground state.", "Spin–orbit coupling takes the ground state's density of states at the Fermi level from 0.33 to 0.70 per eV per atom. So large a change may come from a sharp peak, and is then unreliable."]}, "run_times": {"this_property": ["HSE06 single point with band energies (16 atoms, 40 k-points, bands at 8 k-points, spin-polarised): 2.5 h on 16 vCPUs (Intel Xeon).", "HSE06 single point with band energies (16 atoms, 40 k-points, bands at 8 k-points, spin-polarised): 34 min on 32 vCPUs (Intel Xeon).", "PBEsol+U single point, 3 runs (16 atoms, 8 k-points, spin-polarised): 16 to 62 s each on 4 vCPUs (Intel Xeon), summing to 95 s.", "PBEsol+U search for the lowest filling of the orbitals (16 atoms, 8 k-points, spin-polarised, light settings): 4.0 min on 4 vCPUs (Intel Xeon).", "HSE06 single point with band energies, with its SCF unconverged, 4 runs (16 atoms, 40 k-points, bands at 8 k-points, spin-polarised): 2.9 to 6.3 min each on 32 vCPUs (Intel Xeon), summing to 17 min.", "Together these used 67 vCPU-hours."]}}